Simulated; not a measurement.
{"formula": "InGa7Sn2", "space_group": "Cmmm", "property": "orbital make-up of the electronic states", "method": {"name": "r²SCAN, with Löwdin's projections of the states", "program": "our DFT code", "known_error": "In our tests on 61 crystals, our DFT code and VASP agreed within 0.05 eV on a centre and 1 point on a share nine times in ten, but another choice of orbitals often changes a share by 10 to 60% of itself, and typically moves a centre by 0.1 eV, or by 0.3 for an early metal's d and 0.7 for a metal's p."}, "notes": ["Our DFT code projects the states on free atoms' orbitals, made orthogonal by Löwdin's method, and our own script averages over energy, so counts and shares are approximate.", "A shell's centre is the mean energy of the middle 80% of its filled states, over all its element's atoms, and its marks are the means around their 10% and 90% points. Its count includes its share of the bonds, so a formally empty shell has one too.", "Energies are from the Fermi level, and states are counted down to −17 eV. A shell may have gaps between its marks, so its centre is a mean and needn't be a level. Weight in a distant band can pull a mark far out, and the centre too.", "Densities of states are of both spins, and are converged to about 5%, except beside narrow peaks and in dips. Those at the Fermi level are averaged over about 0.1 eV, so beside a steep edge they take in its tail.", "The rest of the states lies in shells that aren't named, such as most elements' outer s, or in no orbital, as between the atoms.", "These states are calculated without spin–orbit coupling, which would split In 5p and Sn 5p.", "The remaining notes are on the crystal's structure and ground state.", "r²SCAN puts grey tin, the reference for Sn, about 0.1 eV per atom too far below white tin, the metal (against the real difference in Mehl et al., arXiv:2010.07168). So a metal's formation energy can be about 0.1 eV too high for each Sn atom, as our fit to measured intermetallics also finds, with a wide scatter. That changes its energy above the hull only where elemental Sn is a competing phase."], "structure": {"cell": {"a": 6.241, "b": 18.511, "c": 3.892}, "sites": [["In", "2a", 0, 0, 0], ["Ga", "2c", 0.5, 0, 0.5], ["Ga", "4i", 0, 0.3825, 0], ["Ga", "8q", 0.2061, 0.1069, 0.5], ["Sn", "4j", 0, 0.264, 0.5]], "relaxed_in": "r²SCAN", "starting_structure": "a calculated one from the Alexandria database"}, "values": {"filled_shells": {"In 5s": {"electrons_per_atom": 1.3, "centre_eV": -4.25, "lower_mark_eV": -8.6, "upper_mark_eV": -0.9}, "In 5p": {"electrons_per_atom": 1.4, "centre_eV": -4.26, "lower_mark_eV": -9.4, "upper_mark_eV": -0.7}, "Ga 4s": {"electrons_per_atom": 1.2, "centre_eV": -5.88, "lower_mark_eV": -10.2, "upper_mark_eV": -1.5}, "Ga 4p": {"electrons_per_atom": 1.9, "centre_eV": -4.02, "lower_mark_eV": -9.1, "upper_mark_eV": -0.7}, "Sn 5s": {"electrons_per_atom": 1.5, "centre_eV": -6.44, "lower_mark_eV": -10.0, "upper_mark_eV": -1.8}, "Sn 5p": {"electrons_per_atom": 2.2, "centre_eV": -3.06, "lower_mark_eV": -8.0, "upper_mark_eV": -0.6}}, "states_at_the_fermi_level_per_eV_per_atom": 0.35, "mean_states_per_eV_per_atom_in_ranges_from_the_fermi_level": {"−1.5 to 0 eV": 0.41, "−0.3 to 0 eV": 0.36, "0 to 0.3 eV": 0.38, "0 to 1.5 eV": 0.42}, "shares_at_the_fermi_level_percent": {"Ga 4p": 47, "Sn 5p": 21, "Ga 4s": 16, "In 5p": 7, "Sn 5s": 4, "In 5s": 3, "the rest": 2}, "states_at_the_fermi_level_per_eV_per_atom_of_its_element": {"In 5s": 0.1, "In 5p": 0.23, "Ga 4s": 0.079, "Ga 4p": 0.24, "Sn 5s": 0.073, "Sn 5p": 0.37}}, "ground_state": {"method": "r²SCAN", "program": "our DFT code", "energy_above_hull_meV_per_atom": 162, "magnetic_order": "none"}, "notes_on_the_results": {"notes": ["Within 1.5 eV of the Fermi level the density of states, per eV and atom and averaged over about 0.1 eV, is highest (0.49) at +0.90 eV. Within 1.5 eV of the Fermi level it is lowest (0.35) at −0.10 eV."]}, "run_times": {"this_property": ["Our DFT code, r²SCAN single point with density of states (10 atoms, 324 k-points, 2,057-point k-mesh for the density of states): 70 s on 16 vCPUs (Intel Xeon)."]}}